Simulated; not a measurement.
{"formula": "YZnGa5", "space_group": "P4/mmm", "property": "Bader charges", "method": {"name": "r²SCAN, with Bader's analysis of the density", "program": "our DFT code", "known_error": "In our tests on over 100 crystals, our DFT code's and VASP's mean charges of an element differed by 0.01 e in the median, and by about 0.3 e at most, in perchlorates, where our DFT code's match a calculation with all the electrons."}, "notes": ["Sites are numbered by element in the order of the structure's list, and are given only where an element's atoms differ by 0.05 e or more.", "A Bader charge is not an oxidation state: in a salt it's usually smaller, and in an alloy it also counts how the atoms share the space.", "Our own script averages the atoms' charges, and gives any maximum of the density on a bond between two like atoms of a non-metal or metalloid to those atoms.", "Electrons between the atoms, as in an electride, count as an atom's unless the density has a maximum there."], "structure": {"cell": {"a": 4.442, "c": 6.7}, "sites": [["Y", "1a", 0, 0, 0], ["Zn", "1b", 0, 0, 0.5], ["Ga", "1c", 0.5, 0.5, 0], ["Ga", "4i", 0, 0.5, 0.2984]], "relaxed_in": "r²SCAN", "starting_structure": "a calculated one from the Alexandria database"}, "values": {"mean_charges_e": {"Y": 1.52, "Zn": -0.07, "Ga": -0.29}, "charges_of_unlike_sites_e": {"Ga1": -0.36, "Ga2": -0.27}, "mean_basin_volumes_Å3": {"Y": 15.3, "Zn": 14.6, "Ga": 20.4}}, "ground_state": {"method": "r²SCAN", "program": "our DFT code", "energy_above_hull_meV_per_atom": 106, "magnetic_order": "none"}, "run_times": {"this_property": ["Our DFT code, r²SCAN single point with Bader charges (7 atoms, 640 k-points): 18 s on 4 vCPUs (AMD EPYC)."]}}